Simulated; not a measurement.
{"formula": "Y2OS2", "space_group": "P2_1/c", "property": "point defect", "of": {"defect": "Cr on Y's site", "site": ["Y", "4e", 0.3612, 0.5541, 0.2497]}, "method": {"name": "HSE06 supercell at one k-point, with the atoms held where r²SCAN left them after a search in PBEsol, and corrected for its size", "program": "VASP 6.6.1, with our DFT code for the band gap and the permittivities, and pydefect 0.10.1 for the correction", "known_error": "Twelve levels of V to Ni in five semiconductors, none an oxide or halide, lay 0.2 eV too near the valence band on average and up to 0.75."}, "notes": ["Only the nearest neighbours are listed, so longer bonds may be left out.", "The remaining notes are on the crystal's structure and ground state.", "The gap in r²SCAN is typically 20 to 30% too narrow, by our tests."], "caution": "Some of these results are doubtful; see the notes after them.", "structure": {"cell": {"a": 8.282, "b": 6.89, "c": 6.866, "beta": 99.48}, "sites": [["Y", "4e", 0.0757, 0.1444, 0.3217], ["Y", "4e", 0.3612, 0.5541, 0.2497], ["O", "4e", 0.1166, 0.0872, 0.6494], ["S", "4e", 0.1801, 0.6335, 0.5758], ["S", "4e", 0.4241, 0.2234, 0.4694]], "relaxed_in": "r²SCAN", "starting_structure": "a measured one from the Crystallography Open Database"}, "values": {"host_band_gap_eV": 3.58, "stable_charges": [2, 0, -1], "transition_levels": [{"charges": "+2/0", "above_valence_band_eV": 0.77, "below_conduction_band_eV": 2.81}, {"charges": "0/-1", "above_valence_band_eV": 1.31, "below_conduction_band_eV": 2.28}]}, "ground_state": {"method": "r²SCAN", "program": "our DFT code", "energy_above_hull_meV_per_atom": 11, "magnetic_order": "none"}, "notes_on_the_results": {"notes": ["Charges from +4 to −3 were calculated, in a supercell of 60 atoms whose images lie 9.7 Å apart. There, at one mean-value k-point, away from Γ, VASP relaxed 52 defect structures with PBEsol, and then, with r²SCAN, the best at each charge that the defect held. A relaxation stops, often at its first step in the second functional, once it is predicted to gain under 4 meV more in the first or 8 meV in the second, and that gain is counted. One that runs out of steps may have up to 50 meV left. The size correction (after Kumagai and Oba) uses a static permittivity of 15.8 to 17.3 by axis. Of two sites it is on the one that is lowest at a charge of +3, by 0.26 eV in PBEsol. Its other charges were started only there, and on another site its levels may differ.", "VASP then ran HSE06 on eight of the defect's structures and on the perfect cell, with the atoms held. Those are the states that were stable in r²SCAN or might become so, with any other spin that lay lowest in PBEsol but that neither of the two could hold, and the hybrid hasn't tested any other charge. The valence-band top is the perfect cell's highest level, moved by r²SCAN's step from its k-point to the true top, and the gap of 3.6 eV is HSE06's by our DFT code.", "As the Fermi level rises through the gap, the defect's charge goes from +2 to 0, then −1. (+2/0) lies 0.77 eV above the valence-band top and 2.81 eV below the conduction-band bottom. It takes more than one electron at once (negative U), and there the charge +1 lies 0.46 eV higher. (0/−1) lies 1.31 eV above the valence-band top and 2.28 eV below the conduction-band bottom.", "Counting from the valence-band top, the study from r²SCAN's energies, in the same gap, has (+3/+2) at 0.17 eV; (+2/0) at 0.71 eV; (0/−1) at 1.64 eV; (−1/−2) at 3.51 eV.", "At a charge of +2, with three unpaired electrons and 92% of the atoms' spin on one Cr, it has 1 O at 1.99 Å and 5 S at 2.40 to 2.61 Å, where Y had 1 O at 2.25 Å and 6 S at 2.74 to 2.94 Å (of which 1 S is now 3.28 Å away), and lies 0.5 Å off the site, and one S atom has moved 1.5 Å off its site, and two S have formed a bond of 2.08 Å. At a charge of 0, with three unpaired electrons and 92% of the atoms' spin on one Cr, it has 1 O at 1.97 Å and 4 S at 2.38 to 2.57 Å, where Y had 1 O at 2.25 Å and 6 S at 2.74 to 2.94 Å (of which 2 S are now 3.29 to 3.43 Å away), and lies 0.5 Å off the site. At a charge of −1, with four unpaired electrons and 96% of the atoms' spin on one Cr, it has 1 O at 2.03 Å and 3 S at 2.44 to 2.47 Å, where Y had 1 O at 2.25 Å and 6 S at 2.74 to 2.94 Å (of which 3 S are now 3.21 to 3.56 Å away), and lies 0.7 Å off the site.", "In HSE06 some of the charge is in a band at a charge of −3, so that state is left out.", "At a charge of +3 and −1 at least one starting structure didn't settle, or rearranged the whole cell, and is left out. Where Cr has a partly filled d or f shell, its levels are less sure, since its structures and spins come from semilocal functionals, and a hybrid too can misplace such a shell.", "HSE06 often makes so wide a gap too narrow, by a few tenths of an eV or, in the widest, by over 2 eV, so levels may lie further from one edge or both than is given, and one just inside the true gap may be missed."]}, "run_times": {"this_property": ["Our DFT code, r²SCAN single point (20 atoms, 24 k-points): 11 s on 4 vCPUs (AMD EPYC).", "Our DFT code, HSE06 single point with band energies (20 atoms, 24 k-points, bands at 1 k-point): 1.8 min on 16 vCPUs (AMD EPYC).", "Our DFT code, r²SCAN single point with band energies (20 atoms, 54 k-points, bands at 4 k-points): 18 s on 4 vCPUs (AMD EPYC).", "Our DFT code, r²SCAN DFPT Γ-point phonons, permittivity and Born charges with their ground state (20 atoms, 24 k-points, further k-points of its own for the field's response): 55 s on 16 vCPUs (AMD EPYC).", "pydefect, finite-size charge corrections, 62 runs: 2 to 4 s each on 4 vCPUs, summing to 2.6 min.", "Its runs, timed or not, include those on the perfect crystal, and the semilocal search for the defect's structures."]}}